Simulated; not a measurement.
{"series": "Zr(N(CH3)2)* + H* → Zr* + HN(CH3)2*, on the clean faces of conductors", "what_changes": "the face", "about": "These values are gathered from the members' own records, and the series may have further members that aren't given here. A pair of members is compared in the methods that have both. The methods disagree on it if two put it in opposite orders, each by more than any stated margin, and it's otherwise too close to tell if one is within that margin. Signs are counted likewise. A percentage is null where the mean size is within the margin. Agreement between methods doesn't show that they're right.", "quantities": [{"quantity": "the reaction's energy, in eV", "methods_and_checks": ["Plane-wave PAW DFT. rev-vdW-DF2 made the structures and vibrations, from starts that learned potentials proposed, and r²SCAN+rVV10, optB88-vdW and RPBE are single points on those structures. optB88-vdW is close kin to rev-vdW-DF2, so their agreement shows little, and RPBE has no dispersion, so it binds large fragments too weakly. A star marks what is adsorbed. Each fragment is alone in its cell on a clean face, where a film that grows is crowded and rough. Energies are electronic, with no zero-point energy unless they say so. Against 9 binding energies of H, O and small molecules on Ru, Rh and Ir, derived from measurements, the mean absolute error was 0.33 eV (29% of the mean size) in rev-vdW-DF2, 0.49 (43%) in r²SCAN+rVV10, 0.33 (29%) in optB88-vdW and 0.29 (25%) in RPBE. In rev-vdW-DF2, all of them were too strong. RPBE's error is mostly that of NH₃ and two alkanes, which it binds too weakly or not at all. In rev-vdW-DF2, 7 differences between them of over 0.2 eV (0.61 on average) were 25% off, and 100% had the right sign. So rev-vdW-DF2 missed our pass mark (0.2 eV and 25%, with differences under 50% off and 85% right in sign). Trends between faces are barely tested. No measured case had a halogen, a precursor or a large ligand, or was on Mo or a compound. In all 26 whole reactions that were checked against tabulated enthalpies (of metal halides, carbonyls and RuO₄), all four methods put the way from the gaseous precursor to the film too far uphill, by a mean 1.6 to 1.9 eV a molecule (47% to 57% of the mean size). Their spread doesn't show this error, and how it's shared among the steps is unknown."], "members": [{"member": "D0₂₃-ZrAl₃(110)", "rev-vdW-DF2": 0.62, "r²SCAN+rVV10": 0.58, "optB88-vdW": 0.66, "RPBE": 0.72}, {"member": "ZrSi₂(021)", "rev-vdW-DF2": 0.98, "r²SCAN+rVV10": 0.98, "optB88-vdW": 1.07, "RPBE": 1.29}], "agreement": {"margin": 0.05, "all methods but RPBE": {"on_each_member's_sign": {"agree": 2, "disagree": 0}, "on_each_pair's_order": {"agree": 1, "disagree": 0}}, "all methods": {"on_each_member's_sign": {"agree": 2, "disagree": 0}, "on_each_pair's_order": {"agree": 1, "disagree": 0}}, "r²SCAN+rVV10 against rev-vdW-DF2": {"on_each_member's_sign": {"agree": 2, "disagree": 0}, "on_each_pair's_order": {"agree": 1, "disagree": 0}, "mean_difference": -0.02, "mean_absolute_difference_as_percent_of_the_mean_size": 2.5, "mean_absolute_difference_in_changes_between_members_as_percent_of_their_mean_size": 11.1}, "optB88-vdW against rev-vdW-DF2": {"on_each_member's_sign": {"agree": 2, "disagree": 0}, "on_each_pair's_order": {"agree": 1, "disagree": 0}, "mean_difference": 0.065, "mean_absolute_difference_as_percent_of_the_mean_size": 8.1, "mean_absolute_difference_in_changes_between_members_as_percent_of_their_mean_size": 13.9}, "RPBE against rev-vdW-DF2": {"on_each_member's_sign": {"agree": 2, "disagree": 0}, "on_each_pair's_order": {"agree": 1, "disagree": 0}, "mean_difference": 0.205, "mean_absolute_difference_as_percent_of_the_mean_size": 25.6, "mean_absolute_difference_in_changes_between_members_as_percent_of_their_mean_size": 58.3}}}, {"quantity": "the barrier, as the rise from the reactants to the highest of them, the top and the products, in eV", "methods_and_checks": ["Plane-wave PAW DFT. rev-vdW-DF2 made the structures and vibrations, from starts that learned potentials proposed, and r²SCAN+rVV10, optB88-vdW and RPBE are single points on those structures. optB88-vdW is close kin to rev-vdW-DF2, so their agreement shows little, and RPBE has no dispersion, so it binds large fragments too weakly. A star marks what is adsorbed. Each fragment is alone in its cell on a clean face, where a film that grows is crowded and rough. Energies are electronic, with no zero-point energy unless they say so. Against 15 barriers of small molecules on Ru, Rh, Ir and NiAl, derived from measurements (three are those of functionals that match molecular beams, one of them RPBE), the mean absolute error was 0.41 eV (46% of the mean size) in rev-vdW-DF2, 0.50 (55%) in r²SCAN+rVV10, 0.35 (39%) in optB88-vdW and 0.16 (18%) in RPBE. On average rev-vdW-DF2 put the 7 from the gas 0.56 eV (77%) too low, the 5 splittings on the surface 0.29 eV (31%) too low and the 3 recombinations 0.28 eV (22%) too high. In rev-vdW-DF2, 29 differences between them of over 0.2 eV (0.87 on average) were 58% off, and 86% had the right sign. So rev-vdW-DF2 missed our pass mark (0.2 eV and 25%, with differences under 50% off and 85% right in sign). RPBE met it. Trends between faces are barely tested. No measured case had a halogen, a precursor or a large ligand, or was on Mo or a silicide. In all 26 whole reactions that were checked against tabulated enthalpies (of metal halides, carbonyls and RuO₄), all four methods put the way from the gaseous precursor to the film too far uphill, by a mean 1.6 to 1.9 eV a molecule (47% to 57% of the mean size). Their spread doesn't show this error, and how it's shared among the steps is unknown."], "members": [{"member": "D0₂₃-ZrAl₃(110)", "rev-vdW-DF2": 2.08, "r²SCAN+rVV10": 2.22, "optB88-vdW": 2.17, "RPBE": 2.51}, {"member": "ZrSi₂(021)", "r²SCAN+rVV10": 2.26, "optB88-vdW": 2.25, "RPBE": 2.51}]}]}